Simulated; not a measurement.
{"formula": "Ba3Mg4Sn4", "space_group": "Immm", "property": "relaxed structure and formation energy", "method": {"name": "r²SCAN", "program": "dft", "known_error": "On alloys and other crystals with few anions or none in our tests, it missed measured formation enthalpies by 0.05 eV per atom and volumes by 1.5% on average. Its competing phases and elements may have used any of our builds. Put on one zero, their energies agreed within 0.13 meV per atom in nine of ten, but about one magnetic run in fifty ended in another state."}, "notes": ["A learned potential took the relaxation's first steps, and DFT finished it. No distortion of lower symmetry was looked for, except any that an order of spins or orbitals brings, so the crystal may be unstable against one.", "The values with spin–orbit coupling rest on a further run, with no atom moved. All the others leave it out.", "The hull is built from a list of measured and predicted phases of these elements, in the same method. Most of those were relaxed by a learned potential and then loosely by DFT, which in a few left the potential's cell as it was.", "The states at the Fermi level are averaged over about 0.1 eV.", "A label such as Ba1 counts that element's sites, in the structure's order.", "The formation energy is relative to bcc Ba, hcp Mg and grey Sn.", "Our list of phases has no other structure of this formula, so none was compared.", "r²SCAN puts grey tin, the reference for Sn, about 0.1 eV per atom too far below white tin, the metal (against the real difference in Mehl et al., arXiv:2010.07168). So a metal's formation energy can be about 0.1 eV too high for each Sn atom, as our fit to measured intermetallics also finds, with a wide scatter. That changes its energy above the hull only where elemental Sn is a competing phase."], "structure": {"cell": {"a": 5.135, "b": 7.91, "c": 16.654}, "sites": [["Ba", "2a", 0, 0, 0], ["Ba", "4j", 0.5, 0, 0.3777], ["Mg", "8l", 0, 0.3026, 0.3298], ["Sn", "4h", 0, 0.1858, 0.5], ["Sn", "4i", 0, 0, 0.2183]], "relaxed_in": "r²SCAN", "before_relaxation": {"source": "a calculated one from the Alexandria database", "space_group": "Immm", "cell": {"a": 5.155, "b": 7.921, "c": 16.743}, "sites": [["Ba", "2a", 0, 0, 0], ["Ba", "4j", 0.5, 0, 0.3765], ["Mg", "8l", 0, 0.3042, 0.3303], ["Sn", "4h", 0, 0.1873, 0.5], ["Sn", "4i", 0, 0, 0.2179]]}}, "values": {"formation_energy_eV_per_atom": -0.62, "energy_above_hull_meV_per_atom": 24, "cohesive_energy_eV_per_atom": 2.98, "band_gap_eV": 0.0, "states_at_fermi_level_per_eV_per_atom": 0.11, "unenhanced_sommerfeld_coefficient_mJ_per_K2_per_mol_of_atoms": 0.26, "density_g_per_cm3": 4.83, "volume_Å3_per_atom": 30.75, "magnetic_order": "none", "formation_energy_with_spin_orbit_eV_per_atom": -0.622, "band_gap_with_spin_orbit_eV": 0.0, "states_at_fermi_level_with_spin_orbit_per_eV_per_atom": 0.12, "dimensions_of_bonding": 3, "is_polar": false, "nearest_neighbours_Å": {"Sn–Sn": 2.94, "Mg–Sn": 2.98, "Ba–Sn": 3.57}, "neighbours": {"Ba1": "6 Sn (4 at 3.57 and 2 at 3.64 Å), 8 Mg at 4.13 Å and 4 Ba at 4.45 Å", "Ba2": "6 Sn (4 at 3.59 and 2 at 3.69 Å), 6 Mg (4 at 3.60 and 2 at 3.79 Å) and 3 Ba (1 at 4.07 and 2 at 4.45 Å) [2 more Sn at 4.27 Å]", "Mg": "4 Sn (1 at 2.98, 1 at 3.03 and 2 at 3.11 Å), 1 Mg at 3.12 Å and 5 Ba (2 at 3.60, 1 at 3.79 and 2 at 4.13 Å) [2 more Mg at 3.79 Å]", "Sn1": "1 Sn at 2.94 Å, 2 Mg at 2.98 Å and 6 Ba (2 at 3.57 and 4 at 3.59 Å)", "Sn2": "6 Mg (2 at 3.03 and 4 at 3.11 Å) and 3 Ba (1 at 3.64 and 2 at 3.69 Å) [2 more Ba at 4.27 Å]"}, "lowest_mixture_of_other_formulas": [{"formula": "BaMgSn", "space_group": "P4/nmm", "share_of_atoms": 0.545, "formation_energy_eV_per_atom": -0.699}, {"formula": "BaMg2Sn2", "space_group": "P4/nmm", "share_of_atoms": 0.455, "formation_energy_eV_per_atom": -0.578, "structure_is_from": "the Materials Project"}], "energy_above_that_mixture_meV_per_atom": 24}, "notes_on_the_results": {"notes": ["The relaxed crystal is itself among the listed phases, one from Alexandria.", "No moments survive from a start with parallel spins.", "It has no gap, as the valence and conduction bands overlap, by at least 0.28 eV.", "With spin–orbit coupling it has no gap, as the valence and conduction bands overlap by at least 0.26 eV. Without it there is none, as they overlap by at least 0.28 eV. The two overlaps come from different k-points, so a change in them needn't all be the coupling's."]}, "run_times": {"relaxation_and_ground_state": ["The learned potential PET-MAD, first guess at the structure, which DFT may not use (11 atoms): 11 s on 4 vCPUs (AMD EPYC).", "r²SCAN single point, 3 runs (11 atoms): from 12 s (120 k-points, light settings) to 24 s (120 k-points, spin-polarised, light settings) on 4 vCPUs (AMD EPYC), summing to 54 s.", "r²SCAN single point (11 atoms, 320 k-points): 12 s on 16 vCPUs (AMD EPYC).", "r²SCAN relaxation (11 atoms, 135 k-points, 5 steps): 9 s on 16 vCPUs (AMD EPYC).", "r²SCAN single point with band energies, 2 runs (11 atoms, 135 k-points): 17 s (bands at 136 k-points) and 19 s (bands at 409 k-points) on 16 vCPUs (AMD EPYC).", "r²SCAN single point with band energies, 2 runs (11 atoms, 135 k-points): 21 s (bands at 22 k-points) and 28 s (bands at 26 k-points) on 4 vCPUs (AMD EPYC).", "r²SCAN single point with density of states (11 atoms, 72 k-points, 576-point k-mesh for the density of states): 13 s on 16 vCPUs (AMD EPYC).", "r²SCAN+SOC single point with density of states (11 atoms, 72 k-points, 576-point k-mesh for the density of states): 31 s on 16 vCPUs (AMD EPYC).", "r²SCAN+SOC single point with band energies (11 atoms, 72 k-points, bands at 12 k-points): 15 s on 16 vCPUs (AMD EPYC).", "Together these used 39 vCPU-minutes."]}}